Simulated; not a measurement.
{"formula": "TlCr5S8", "space_group": "C2/m", "property": "band gap", "method": {"name": "HSE06, without phonons or spin–orbit coupling, but for the values that name the coupling", "program": "dft", "known_error": "In our tests on 44 magnetic insulators of 3d metals, HSE06 missed the measured gap, mostly an edge of absorption, by 0.7 eV on average, and was usually too wide."}, "notes": ["Whether the gap is direct is judged in the zone of the magnetic cell, which is twice as large as the crystal's primitive cell and folds its bands.", "HSE06 can open a false gap in a magnetic chalcogenide, pnictide or intermetallic compound of V, Cr, Fe, Co or Ni that is really a metal, or make a real gap far too wide: in one of our tests three times the measured one.", "That is with the moments along c, and is only an estimate, since a magnet's band edges may be other states in the two methods.", "The remaining notes are on the crystal's structure and ground state.", "r²SCAN can choose the wrong magnetic order, or give one to a crystal that really has none."], "caution": "The crystal's structure or ground state is in some doubt; see the notes after the results.", "values": {"band_gap_eV": 1.85, "gap_type": "indirect", "least_direct_gap_eV": 2.22, "band_gap_with_spin_orbit_eV": 1.76}, "structure": {"cell": {"a": 17.769, "b": 3.48, "c": 8.686, "beta": 104.87}, "sites": [["Tl", "2a", 0, 0, 0], ["Cr", "2d", 0, 0.5, 0.5], ["Cr", "4i", 0.1573, 0, 0.4794], ["Cr", "4i", 0.2051, 0, 0.8326], ["S", "4i", 0.0745, 0, 0.6547], ["S", "4i", 0.2615, 0, 0.3448], ["S", "4i", 0.3292, 0, 0.0138], ["S", "4i", 0.4142, 0, 0.6737]], "relaxed_in": "r²SCAN", "starting_structure": "a calculated one from the Materials Project"}, "ground_state": {"method": "r²SCAN", "program": "dft", "energy_above_hull_meV_per_atom": 0, "band_gap_eV": 1.08, "band_gap_with_spin_orbit_eV": 0.99, "magnetic_order": "antiferromagnetic"}, "notes_on_the_results": {"notes": ["The gap with spin–orbit coupling is HSE06's, less the 0.09 eV that the coupling takes from the gap in r²SCAN on this structure.", "The remaining notes are on the crystal's structure and ground state.", "Against the structure on which the magnetic orders were first compared, the lowest one's relaxation strains the crystal by up to 1.4% and shifts atoms by up to 0.09 Å."]}, "run_times": {"this_property": ["HSE06 single point with band energies (28 atoms, 24 k-points, bands at 7 k-points, spin-polarised): 92 s on 32 vCPUs (AMD EPYC)."]}}